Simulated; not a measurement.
{"fragment": "Hf(HI)(NH)I3", "formula": "HfH2NI4", "face": "HfN(100)", "about": "Part of a network of reactions for the thermal atomic layer deposition of HfN on itself. The slab was cut from the crystal at rev-vdW-DF2's lattice (a = 4.529 Å), and is 6.9 Å thick, with its lowest 50% of atoms held and Hf and N outermost. In rev-vdW-DF2 it had the lowest surface energy of 6 endings with the film's own formula, of 6 low-index faces that aren't polar, each in its smallest cell. In rev-vdW-DF2's tests of this slab with Cl, CO and an adatom, a finer k-mesh than the energies' moved an energy of adsorption by up to 0.02 eV (1.1%), a wider cell (where the site was the same) by 0.01 eV (0.6%), and more held layers by 0.07 eV (3.0%), where the percentages are of those energies' mean size. Its low work function can bring the program's warning of density in the vacuum, but 7.5 Å more vacuum moved the energies of NH₃, NH₂ and Br by at most 0.001 eV (0.1% of their binding). Vibrations are taken on a rigid slab, so by the reduced mass the stretch of a bond to one of its N, other than H's, can be a quarter or more too low.", "method": "Plane-wave PAW DFT. rev-vdW-DF2 made the structures and vibrations, from starts that learned potentials proposed, and r²SCAN+rVV10, optB88-vdW and RPBE are single points on those structures. optB88-vdW is close kin to rev-vdW-DF2, so their agreement shows little, and RPBE has no dispersion, so it binds large fragments too weakly. A star marks what is adsorbed. Each fragment is alone in its cell on a clean face, where a film that grows is crowded and rough. Energies are electronic, with no zero-point energy unless they say so. The slab is Hf40N40, with its lowest 40 atoms held, in a cell of 1.03 nm² by 25 Å, with a dipole correction. Its k-mesh is 2×2 shifted for structures and 3×3 for energies, which are extrapolated from a Gaussian smearing of 0.2 eV. Each energy had a search for lower electronic states. rev-vdW-DF2's also tested for a magnet, and the other methods have spin only where it found one. Free molecules and solids were relaxed in rev-vdW-DF2 too, in cells and meshes of their own, and each method has one cutoff for them and the slab. Atoms count as bonded within 1.22 times the sum of their covalent radii plus 0.1 Å, and hollows of different stacking aren't told apart. Wavenumbers are with the slab held still, so by the reduced mass the stretch of a bond to one of its atoms is too low, by up to about half where that atom is much the lighter.", "search": "The learned potential PET-MAD relaxed 112 starts, which were made by docking it at random sites. It then tried 96 changes to the lowest. Another learned potential relaxed 144 more starts. DFT relaxed 2 of the proposed structures.", "known_errors": ["Against 9 binding energies of H, O and small molecules on Ru, Rh and Ir, derived from measurements, the mean absolute error was 0.33 eV (29% of the mean size) in rev-vdW-DF2, 0.49 (43%) in r²SCAN+rVV10, 0.33 (29%) in optB88-vdW and 0.29 (25%) in RPBE. In rev-vdW-DF2, all of them were too strong. RPBE's error is mostly that of NH₃ and two alkanes, which it binds too weakly or not at all. In rev-vdW-DF2, 7 differences between them of over 0.2 eV (0.61 on average) were 25% off, and 100% had the right sign. So rev-vdW-DF2 missed our pass mark (0.2 eV and 25%, with differences under 50% off and 85% right in sign). Trends between faces are barely tested. No measured case had a halogen, a precursor or a large ligand, or was on Mo or a compound.", "In all 26 whole reactions that were checked against tabulated enthalpies (of metal halides, carbonyls and RuO₄), all four methods put the way from the gaseous precursor to the film too far uphill, by a mean 1.6 to 1.9 eV a molecule (47% to 57% of the mean size). Their spread doesn't show this error, and how it's shared among the steps is unknown.", "A random 75 early fragments were searched again, about three times as hard and from another seed. In rev-vdW-DF2 that found a state over 0.1 eV lower (3% of a mean formation energy) in 6 of them, by at most 0.8 eV. The larger ones among them had had about 50 to 65 starts on PET-MAD, where later ones have 112."], "first_starts_that_became_something_else_on_PET-MAD": {"Hf(NH)I4* + H*": 51, "Hf(NH)I3* + H* + I*": 8, "Hf(NH2)I4*": 8, "Hf(HI)(NH)I2* + I*": 4, "others": 8}, "formation_energy_eV": {"reaction": "Hf(solid) + 4 HI(g) + NH3(g) → Hf(HI)(NH)I3* + 2.5 H2(g)", "rev-vdW-DF2": -9.41, "r²SCAN+rVV10": -10.47, "optB88-vdW": -9.95, "RPBE": -7.13, "range": "3.34 eV, 36% of their mean size (1.06 eV without RPBE)", "signs": "agree"}, "in_rev-vdW-DF2": {"bonded": "Hf to 4 Hf and 1 N; I to 1 Hf (×3); N to 1 Hf", "bonds_to_the_slab_Å": {"Hf1–N(s)": [2.19], "Hf1–Hf(s)": [3.09, 3.29, 3.29, 3.36], "I4–Hf(s)": [2.97], "I5–Hf(s)": [2.97], "I6–Hf(s)": [2.98], "N7–Hf(s)": [2.11]}, "own_bonds_Å": {"Hf1–I2": 3.2, "I2–H3": 1.64, "Hf1–I4": 2.94, "Hf1–I5": 2.91, "Hf1–I6": 3.03, "Hf1–N7": 1.98, "N7–H8": 1.02}, "bader_charge_e": -1.09, "bader_charges_e": {"Hf1": 1.82, "I2": 0.07, "H3": -0.05, "I4": -0.6, "I5": -0.61, "I6": -0.64, "N7": -1.42, "H8": 0.35}, "work_function_eV": {"clean": 2.87, "with_it": 3.28}, "d_band_centre_of_the_bonded_atoms_when_clean_eV": 1.44, "largest_move_of_a_slab_atom_Å": 0.25, "wavenumbers_cm-1": "27 28 31 39 51 56 62 74 89 94 96 110 114 141 157 180 203 349 460 471 612 637 2107 3419", "structure_Å": "Hf1 0.00 0.00 2.29; I2 -0.27 0.41 5.45; H3 -1.02 -0.95 5.99; I4 1.39 2.52 2.89; I5 -1.16 -2.60 2.89; I6 2.65 -1.31 2.92; N7 -1.77 0.89 2.20; H8 -2.44 1.20 2.91; Hf(s) -1.95 0.97 0.10; Hf(s) 1.17 2.01 -0.03; Hf(s) 2.19 -1.10 -0.01; Hf(s) -0.91 -2.15 -0.03; N(s) 0.10 -0.06 0.11"}, "doubts": ["Some of these results are doubtful; see the notes after them."], "notes_on_the_results": {"doubts": ["In DFT 1 of its 2 starts didn't stay whole, and the lowest of those became Hf(NH)I4* + H*, so this minimum may be a high and short-lived one, whose energy is no guide to how strongly the face binds it."]}, "run_times": ["a search for a fragment's poses with the learned potential PET-MAD (88 atoms): 570 s on 16 vCPUs (AMD EPYC).", "relaxations with a learned potential, and not DFT (88 atoms): 32 s on one shared H100.", "rev-vdW-DF2 relaxation of a slab, 3 runs (80 to 88 atoms): 41 to 475 s each on 16 vCPUs (AMD EPYC, Intel Xeon).", "rev-vdW-DF2 single point on a slab, with a search for lower electronic states, 3 runs (80 to 88 atoms): 50 to 1,308 s each on 16 vCPUs (AMD EPYC, Intel Xeon).", "r²SCAN+rVV10 single point on a slab, with a search for lower electronic states, 2 runs (80 to 88 atoms): 185 to 204 s each on 16 vCPUs (AMD EPYC).", "optB88-vdW single point on a slab, with a search for lower electronic states, 2 runs (80 to 88 atoms): 68 to 117 s each on 16 vCPUs (AMD EPYC).", "RPBE single point on a slab, with a search for lower electronic states, 2 runs (80 to 88 atoms): 60 to 76 s each on 16 vCPUs (AMD EPYC).", "rev-vdW-DF2 force constants of an adsorbate by finite differences in the DFT code, 2 runs (88 atoms): 587 to 701 s each on 16 vCPUs (AMD EPYC)."]}